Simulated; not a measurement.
{"pair": "Sc–In", "atomic_numbers": [21, 49], "series": ["Short-range repulsion between Sc and another atom", "Short-range repulsion between In and another atom"], "about": "The energy of two neutral atoms as they're pushed together, over that of the separate atoms in the same method. It sets how an ion scatters and slows in plasma etching, sputtering and implantation. Each value is that of the lowest electronic state found with the nuclei at rest. A real collision can be too fast to stay in that state, and can eject electrons, and in a solid the neighbours change the last few eV.", "method": "All-electron calculations in PySCF, spin-unrestricted, with scalar relativity (spin-free X2C), Gaussian nuclei, density fitting and no spin–orbit coupling. The basis is Dyall's uncontracted all-electron triple-zeta one, to which we added even-tempered diffuse functions, and d and f functions in its gaps. It has no counterpoise correction. Of the functionals, r²SCAN is the main one, and only ωB97M-V has a term for dispersion.", "search": "At each distance r²SCAN searched the spins and the numbers of filled σ, π, δ and φ orbitals, in the like double-zeta basis, with real orbitals and the symmetry C2v. It moved one electron at a time, tried the neighbouring distances' configurations and orbitals, and tried opposite spins on the two atoms. The other methods ranked up to twelve of its configurations within 2 eV of its lowest, in that basis. Its own lowest few and each of theirs were then run in the triple-zeta basis, where each method gives its lowest. They all start from r²SCAN's orbitals, so they can miss a state that it puts higher or lacks, as where Hartree–Fock would part the two spins further, or slide into another of the same symmetry. No solution's stability was tested, so one may be a saddle point, and too high. For each free atom, up to eight within 2 eV were run in every method. A d-block atom was also run from every high-spin filling of its s and d orbitals, and of their hybrids. Under about 100 eV, Hartree–Fock then made a like search of its own for the pair, and gives the lower of its two results. MP2 and CCSD(T) weren't run on that search's states.", "correlated_methods": "CCSD(T) is unrestricted MP2 in the triple-zeta basis, plus the difference between CCSD(T) and MP2 in the double-zeta one, without its highest empty orbitals. For the pair it's the lowest over the configurations that are lowest in r²SCAN, ωB97M-V or MP2. A run with an amplitude over 0.6 has broken down, and isn't counted, for the pair or for an atom. CCSD(T) also needs the same Hartree–Fock determinant in both bases. So under 100 eV it isn't given where a jump in the difference between their MP2 correlation energies suggests otherwise, as at about 0.2% of points. MP2 and CCSD(T) correlate the outer 32 of the 70 electrons, and are given only at distances where a gap still lies between those and the rest. In MP2 tests of four heavy pairs that freeze shallow shells, that raised the repulsion by up to 4% at 20 to 110 eV, and by up to 16% at a few eV.", "formulas": "ZBL, Kr–C and Molière aren't calculations of this pair. They're the general screened Coulomb formulas that simulators of sputtering and implantation use, with the last two on Firsov's screening length, as in SDTrimSP's manual (Mutzke et al., report IPP 2019-02).", "numerical_checks": "A sample of 89 pairs was searched again, about twice as widely. Atoms with open d shells are the hardest to search, and there is one such atom in 39 of those pairs, and two in 14. Of the sample's 1845 distances, the second search was over 0.05 eV lower at 5 (at worst by 0.08 eV, for Mg–La at 2.2 Å, or 4% of its energy of 2.11 eV), and the first at 4 (at worst by 0.12 eV, for Br–Zr at 2 Å, or 7.1% of its energy of -1.67 eV). At 24 test geometries of 12 pairs, a much finer grid, exact integrals on the same density, and dropping fewer nearly dependent functions each moved r²SCAN's repulsion by at most 0.004 eV, and at most 0.7%.", "lab_check": "This sort of pair hasn't been checked against measurements, which we have only for pairs of noble gases. Pairs of noble gases missed our check against 26 curves of 14 pairs, which were fitted to the scattering of fast beams between 1954 and 1974, and mostly come from one review (Leonas, Sov. Phys. Usp. 15, 266 (1973)). At the middles of those curves, from 0.4 to 78 eV, r²SCAN's closest approach is off by a mean 5.4% (the mark was 5%, the signed mean is +3.7% and the worst 13%), CCSD(T)'s by 5.4% and the ZBL formula's by 9.7%. In its changes between pairs, of a mean 0.61 Å, r²SCAN is off by 21% (the mark was a third), with the right sign in 219 of the 222 over 0.1 Å.", "doubts": ["Some of these results are doubtful; see the notes after them."], "free_atoms_in_r²SCAN": {"Sc": {"spin": 1, "highest_filled_level_eV": -3.69}, "In": {"spin": 1, "highest_filled_level_eV": -3.06}}, "energies_eV": [{"distance_Å": 0.25, "r²SCAN": 10574.9, "LDA": 10549.2, "PBE0": 10569.8, "ωB97M-V": 10575.9, "Hartree–Fock": 10590.5, "ZBL": 10608.0, "Kr–C": 10332.8, "Molière": 10369.9}, {"distance_Å": 0.3, "r²SCAN": 6930.7, "LDA": 6910.1, "PBE0": 6926.8, "ωB97M-V": 6931.4, "Hartree–Fock": 6943.8, "MP2": 6937.0, "CCSD(T)": 6938.4, "ZBL": 6866.1, "Kr–C": 6724.2, "Molière": 6997.5}, {"distance_Å": 0.35, "r²SCAN": 4667.9, "LDA": 4651.3, "PBE0": 4665.4, "ωB97M-V": 4669.1, "Hartree–Fock": 4678.7, "MP2": 4672.2, "CCSD(T)": 4673.7, "ZBL": 4639.6, "Kr–C": 4557.6, "Molière": 4940.9}, {"distance_Å": 0.4, "r²SCAN": 3273.2, "LDA": 3259.2, "PBE0": 3271.4, "ωB97M-V": 3274.7, "Hartree–Fock": 3283.6, "MP2": 3277.2, "CCSD(T)": 3278.7, "ZBL": 3242.4, "Kr–C": 3186.8, "Molière": 3601.5}, {"distance_Å": 0.45, "r²SCAN": 2369.2, "LDA": 2356.8, "PBE0": 2367.9, "ωB97M-V": 2370.9, "Hartree–Fock": 2379.5, "MP2": 2373.5, "CCSD(T)": 2374.8, "ZBL": 2328.0, "Kr–C": 2284.7, "Molière": 2685.9}, {"distance_Å": 0.5, "r²SCAN": 1764.5, "LDA": 1753.6, "PBE0": 1763.6, "ωB97M-V": 1766.4, "Hartree–Fock": 1774.7, "MP2": 1768.8, "CCSD(T)": 1770.1, "ZBL": 1708.9, "Kr–C": 1672.4, "Molière": 2037.1}, {"distance_Å": 0.6, "r²SCAN": 1014.5, "LDA": 1006.2, "PBE0": 1013.6, "ωB97M-V": 1016.0, "Hartree–Fock": 1021.7, "MP2": 1016.8, "CCSD(T)": 1017.9, "ZBL": 969.8, "Kr–C": 942.1, "Molière": 1214.4}, {"distance_Å": 0.7, "r²SCAN": 583.4, "LDA": 577.5, "PBE0": 582.9, "ωB97M-V": 584.9, "Hartree–Fock": 589.1, "MP2": 584.8, "CCSD(T)": 585.8, "ZBL": 579.9, "Kr–C": 559.0, "Molière": 748.0}, {"distance_Å": 0.8, "r²SCAN": 353.3, "LDA": 348.8, "PBE0": 353.2, "ωB97M-V": 354.8, "Hartree–Fock": 358.7, "MP2": 354.3, "CCSD(T)": 355.4, "ZBL": 360.5, "Kr–C": 344.9, "Molière": 471.1}, {"distance_Å": 0.9, "r²SCAN": 225.2, "LDA": 221.7, "PBE0": 225.3, "ωB97M-V": 226.7, "Hartree–Fock": 230.5, "MP2": 226.0, "CCSD(T)": 227.2, "ZBL": 230.9, "Kr–C": 219.1, "Molière": 301.6}, {"distance_Å": 1.0, "r²SCAN": 149.0, "LDA": 146.0, "PBE0": 149.2, "ωB97M-V": 150.4, "Hartree–Fock": 154.0, "MP2": 149.6, "CCSD(T)": 150.8, "ZBL": 151.6, "Kr–C": 142.4, "Molière": 195.5}, {"distance_Å": 1.1, "r²SCAN": 100.6, "LDA": 97.94, "PBE0": 100.8, "ωB97M-V": 101.9, "Hartree–Fock": 105.4, "MP2": 101.2, "CCSD(T)": 102.3, "ZBL": 101.7, "Kr–C": 94.06, "Molière": 128.1}, {"distance_Å": 1.2, "r²SCAN": 68.57, "LDA": 66.25, "PBE0": 68.91, "ωB97M-V": 69.78, "Hartree–Fock": 73.11, "MP2": 69.22, "CCSD(T)": 70.23, "ZBL": 69.48, "Kr–C": 62.97, "Molière": 84.59}, {"distance_Å": 1.3, "r²SCAN": 46.89, "LDA": 44.97, "PBE0": 47.4, "ωB97M-V": 48.11, "Hartree–Fock": 50.88, "MP2": 47.57, "CCSD(T)": 48.48, "ZBL": 48.28, "Kr–C": 42.6, "Molière": 56.26}, {"distance_Å": 1.4, "r²SCAN": 31.94, "LDA": 30.27, "PBE0": 32.51, "ωB97M-V": 33.18, "Hartree–Fock": 35.65, "MP2": 32.27, "CCSD(T)": 33.52, "ZBL": 34.07, "Kr–C": 29.05, "Molière": 37.64}, {"distance_Å": 1.5, "r²SCAN": 21.81, "LDA": 20.14, "PBE0": 22.4, "ωB97M-V": 22.8, "Hartree–Fock": 25.21, "MP2": 21.87, "CCSD(T)": 23.03, "ZBL": 24.38, "Kr–C": 19.95, "Molière": 25.31}, {"distance_Å": 1.6, "r²SCAN": 14.87, "LDA": 13.3, "PBE0": 15.39, "ωB97M-V": 15.71, "Hartree–Fock": 18.0, "MP2": 14.84, "CCSD(T)": 15.89, "ZBL": 17.68, "Kr–C": 13.77, "Molière": 17.1}, {"distance_Å": 1.8, "r²SCAN": 6.59, "LDA": 5.384, "PBE0": 7.068, "ωB97M-V": 7.496, "Hartree–Fock": 9.402, "MP2": 6.823, "CCSD(T)": 7.534, "ZBL": 9.625, "Kr–C": 6.65, "Molière": 7.889}, {"distance_Å": 2.0, "r²SCAN": 2.526, "LDA": 1.579, "PBE0": 3.0, "ωB97M-V": 3.449, "Hartree–Fock": 4.727, "MP2": 3.218, "CCSD(T)": 3.488, "ZBL": 5.449, "Kr–C": 3.256, "Molière": 3.686}, {"distance_Å": 2.2, "r²SCAN": 0.494, "LDA": -0.253, "PBE0": 0.842, "ωB97M-V": 1.302, "Hartree–Fock": 2.216, "MP2": 1.232, "CCSD(T)": 1.195, "ZBL": 3.184, "Kr–C": 1.612, "Molière": 1.74}, {"distance_Å": 2.4, "r²SCAN": -0.686, "LDA": -1.357, "PBE0": -0.351, "ωB97M-V": 0.108, "Hartree–Fock": 0.955, "MP2": 0.148, "CCSD(T)": -0.005, "ZBL": 1.907, "Kr–C": 0.804, "Molière": 0.828}, {"distance_Å": 2.6, "r²SCAN": -1.226, "LDA": -1.836, "PBE0": -0.907, "ωB97M-V": -0.412, "Hartree–Fock": 0.316, "MP2": -0.323, "CCSD(T)": -0.547, "ZBL": 1.164, "Kr–C": 0.404, "Molière": 0.397}], "closest_approach": {"about": "The turning point of a head-on collision with that energy in the centre-of-mass frame, by interpolating each method's energies.", "values": [{"energy_eV": 1, "distance_Å": {"r²SCAN": 2.138, "LDA": 2.051, "PBE0": 2.18, "ωB97M-V": 2.239, "Hartree–Fock": 2.39, "MP2": 2.233, "CCSD(T)": 2.225, "ZBL": 2.663, "Kr–C": 2.337, "Molière": 2.349}, "formulas'_errors_in_%_of_r²SCAN's_distance": {"ZBL": 24.5, "Kr–C": 9.3, "Molière": 9.8}, "of_the_methods_but_Hartree–Fock": {"spread_in_%_of_r²SCAN's_distance": 8.8, "against_ZBL": "all stop the atoms closer together"}}, {"energy_eV": 3, "distance_Å": {"r²SCAN": 1.968, "LDA": 1.907, "PBE0": 2.0, "ωB97M-V": 2.033, "Hartree–Fock": 2.122, "MP2": 2.017, "CCSD(T)": 2.034, "ZBL": 2.223, "Kr–C": 2.023, "Molière": 2.055}, "formulas'_errors_in_%_of_r²SCAN's_distance": {"ZBL": 13.0, "Kr–C": 2.8, "Molière": 4.4}, "of_the_methods_but_Hartree–Fock": {"spread_in_%_of_r²SCAN's_distance": 6.4, "against_ZBL": "all stop the atoms closer together"}}, {"energy_eV": 10, "distance_Å": {"r²SCAN": 1.7, "LDA": 1.666, "PBE0": 1.712, "ωB97M-V": 1.722, "Hartree–Fock": 1.781, "MP2": 1.701, "CCSD(T)": 1.724, "ZBL": 1.787, "Kr–C": 1.687, "Molière": 1.738}, "formulas'_errors_in_%_of_r²SCAN's_distance": {"ZBL": 5.1, "Kr–C": -0.7, "Molière": 2.3}, "of_the_methods_but_Hartree–Fock": {"spread_in_%_of_r²SCAN's_distance": 3.4, "against_ZBL": "all stop the atoms closer together"}}, {"energy_eV": 30, "distance_Å": {"r²SCAN": 1.416, "LDA": 1.402, "PBE0": 1.422, "ωB97M-V": 1.427, "Hartree–Fock": 1.449, "MP2": 1.419, "CCSD(T)": 1.43, "ZBL": 1.438, "Kr–C": 1.392, "Molière": 1.457}, "formulas'_errors_in_%_of_r²SCAN's_distance": {"ZBL": 1.5, "Kr–C": -1.8, "Molière": 2.9}, "of_the_methods_but_Hartree–Fock": {"spread_in_%_of_r²SCAN's_distance": 1.9, "against_ZBL": "all stop the atoms closer together"}}, {"energy_eV": 100, "distance_Å": {"r²SCAN": 1.101, "LDA": 1.095, "PBE0": 1.102, "ωB97M-V": 1.105, "Hartree–Fock": 1.114, "MP2": 1.103, "CCSD(T)": 1.106, "ZBL": 1.104, "Kr–C": 1.085, "Molière": 1.159}, "formulas'_errors_in_%_of_r²SCAN's_distance": {"ZBL": 0.3, "Kr–C": -1.5, "Molière": 5.3}, "of_the_methods_but_Hartree–Fock": {"spread_in_%_of_r²SCAN's_distance": 1.0, "against_ZBL": "they disagree on the sign"}}, {"energy_eV": 300, "distance_Å": {"r²SCAN": 0.835, "LDA": 0.832, "PBE0": 0.835, "ωB97M-V": 0.836, "Hartree–Fock": 0.839, "MP2": 0.836, "CCSD(T)": 0.837, "ZBL": 0.841, "Kr–C": 0.83, "Molière": 0.901}, "formulas'_errors_in_%_of_r²SCAN's_distance": {"ZBL": 0.6, "Kr–C": -0.6, "Molière": 7.9}, "of_the_methods_but_Hartree–Fock": {"spread_in_%_of_r²SCAN's_distance": 0.5, "against_ZBL": "all stop the atoms closer together"}}, {"energy_eV": 1000, "distance_Å": {"r²SCAN": 0.603, "LDA": 0.601, "PBE0": 0.602, "ωB97M-V": 0.603, "Hartree–Fock": 0.604, "MP2": 0.603, "CCSD(T)": 0.603, "ZBL": 0.594, "Kr–C": 0.589, "Molière": 0.639}, "formulas'_errors_in_%_of_r²SCAN's_distance": {"ZBL": -1.4, "Kr–C": -2.2, "Molière": 6.1}, "of_the_methods_but_Hartree–Fock": {"spread_in_%_of_r²SCAN's_distance": 0.3, "against_ZBL": "all stop the atoms farther apart"}}, {"energy_eV": 3000, "distance_Å": {"r²SCAN": 0.413, "LDA": 0.4124, "PBE0": 0.413, "ωB97M-V": 0.4131, "Hartree–Fock": 0.4136, "MP2": 0.4133, "CCSD(T)": 0.4133, "ZBL": 0.4114, "Kr–C": 0.4088, "Molière": 0.4308}, "formulas'_errors_in_%_of_r²SCAN's_distance": {"ZBL": -0.4, "Kr–C": -1.0, "Molière": 4.3}, "of_the_methods_but_Hartree–Fock": {"spread_in_%_of_r²SCAN's_distance": 0.2, "against_ZBL": "all stop the atoms farther apart"}}]}, "momentum_transfer_cross_section": {"about": "The classical scattering integral of 1 − cos θ over the impact area, at that energy in the centre-of-mass frame, by our own quadrature. A calculated curve counts only where it's positive, so the pair's attraction is left out. The nuclear stopping is the energy that the moving atom loses to one at rest, integrated over the impact area, and so is that area times half its loss in a head-on collision. It's for the elements' mean masses, and leaves out electronic stopping.", "values": [{"energy_eV": 100, "area_Å²": {"r²SCAN": 4.5, "LDA": 4.45, "PBE0": 4.51, "ωB97M-V": 4.53, "Hartree–Fock": 4.62, "MP2": 4.51, "CCSD(T)": 4.55, "ZBL": 4.5, "Kr–C": 4.32, "Molière": 4.86}, "formulas'_errors_in_%_of_r²SCAN's_area": {"ZBL": -0.2, "Kr–C": -4.1, "Molière": 7.9}, "nuclear_stopping": {"Sc on In": {"energy_in_the_laboratory_eV": 139, "eV_Å²": {"r²SCAN": 254.0, "ZBL": 253.0}}, "In on Sc": {"energy_in_the_laboratory_eV": 355, "eV_Å²": {"r²SCAN": 647.0, "ZBL": 646.0}}}}, {"energy_eV": 300, "area_Å²": {"r²SCAN": 2.67, "LDA": 2.64, "PBE0": 2.67, "ωB97M-V": 2.67, "Hartree–Fock": 2.7, "MP2": 2.67, "CCSD(T)": 2.68, "ZBL": 2.68, "Kr–C": 2.61, "Molière": 3.04}, "formulas'_errors_in_%_of_r²SCAN's_area": {"ZBL": 0.4, "Kr–C": -2.1, "Molière": 14.2}, "nuclear_stopping": {"Sc on In": {"energy_in_the_laboratory_eV": 417, "eV_Å²": {"r²SCAN": 450.0, "ZBL": 452.0}}, "In on Sc": {"energy_in_the_laboratory_eV": 1066, "eV_Å²": {"r²SCAN": 1150.0, "ZBL": 1150.0}}}}, {"energy_eV": 1000, "area_Å²": {"r²SCAN": 1.41, "LDA": 1.4, "PBE0": 1.41, "ωB97M-V": 1.41, "Hartree–Fock": 1.41, "MP2": 1.41, "CCSD(T)": 1.41, "ZBL": 1.39, "Kr–C": 1.37, "Molière": 1.62}, "formulas'_errors_in_%_of_r²SCAN's_area": {"ZBL": -0.8, "Kr–C": -2.7, "Molière": 15.4}, "nuclear_stopping": {"Sc on In": {"energy_in_the_laboratory_eV": 1392, "eV_Å²": {"r²SCAN": 792.0, "ZBL": 785.0}}, "In on Sc": {"energy_in_the_laboratory_eV": 3554, "eV_Å²": {"r²SCAN": 2020.0, "ZBL": 2000.0}}}}, {"energy_eV": 3000, "area_Å²": {"r²SCAN": 0.713, "LDA": 0.711, "PBE0": 0.713, "ωB97M-V": 0.714, "Hartree–Fock": 0.716, "MP2": 0.714, "CCSD(T)": 0.715, "ZBL": 0.7, "Kr–C": 0.69, "Molière": 0.794}, "formulas'_errors_in_%_of_r²SCAN's_area": {"ZBL": -1.9, "Kr–C": -3.3, "Molière": 11.3}, "nuclear_stopping": {"Sc on In": {"energy_in_the_laboratory_eV": 4175, "eV_Å²": {"r²SCAN": 1200.0, "ZBL": 1180.0}}, "In on Sc": {"energy_in_the_laboratory_eV": 10662, "eV_Å²": {"r²SCAN": 3080.0, "ZBL": 3020.0}}}}]}, "electronic_states": {"about": "In r²SCAN. The screening is the energy as a share of the bare nuclei's repulsion. The spin is the excess of electrons with one spin over those with the other, or 2S. Where S² is well over S(S + 1), the determinant mixes several spin states, and its spin needn't be the true ground state's. Other methods' spins are given where their lowest configuration's differs. A dipole is positive if the second atom's end is. The next configuration's energy is over the lowest's, and is given only where one that was run lies within 1 eV. It has to differ in its numbers of σ, π, δ or φ electrons, or of doubly filled orbitals.", "values": [{"distance_Å": 0.25, "screening": 0.178, "electrons": "28 σ, 28 π, 12 δ, 2 φ", "spin": 2, "S²": 2.0, "highest_filled_level_eV": -0.88, "dipole_D": 1.38, "next_configuration_eV": 0.49, "starts_tried": 21}, {"distance_Å": 0.3, "screening": 0.14, "electrons": "30 σ, 28 π, 12 δ", "spin": 0, "S²": 0.0, "highest_filled_level_eV": -3.5, "dipole_D": 2.74, "starts_tried": 11}, {"distance_Å": 0.35, "screening": 0.11, "electrons": "29 σ, 29 π, 12 δ", "spin": 2, "S²": 2.0, "highest_filled_level_eV": -3.0, "dipole_D": 1.75, "spin_in_other_methods": {"LDA": 0, "ωB97M-V": 0, "MP2": 0, "CCSD(T)": 0}, "next_configuration_eV": 0.22, "starts_tried": 15}, {"distance_Å": 0.4, "screening": 0.0884, "electrons": "28 σ, 30 π, 12 δ", "spin": 2, "S²": 2.01, "highest_filled_level_eV": -3.42, "dipole_D": -2.66, "next_configuration_eV": 0.08, "starts_tried": 12}, {"distance_Å": 0.45, "screening": 0.072, "electrons": "28 σ, 30 π, 12 δ", "spin": 2, "S²": 2.01, "highest_filled_level_eV": -3.5, "dipole_D": -3.07, "next_configuration_eV": 0.65, "starts_tried": 16}, {"distance_Å": 0.5, "screening": 0.0595, "electrons": "28 σ, 30 π, 12 δ", "spin": 2, "S²": 2.01, "highest_filled_level_eV": -3.35, "dipole_D": -3.16, "next_configuration_eV": 0.97, "starts_tried": 21}, {"distance_Å": 0.6, "screening": 0.0411, "electrons": "30 σ, 30 π, 10 δ", "spin": 4, "S²": 6.01, "highest_filled_level_eV": -3.91, "dipole_D": -3.99, "spin_in_other_methods": {"LDA": 2}, "next_configuration_eV": 0.16, "starts_tried": 20}, {"distance_Å": 0.7, "screening": 0.0276, "electrons": "30 σ, 30 π, 10 δ", "spin": 4, "S²": 6.01, "highest_filled_level_eV": -3.77, "dipole_D": -2.86, "starts_tried": 24}, {"distance_Å": 0.8, "screening": 0.0191, "electrons": "30 σ, 30 π, 10 δ", "spin": 4, "S²": 6.02, "highest_filled_level_eV": -3.39, "dipole_D": -2.49, "starts_tried": 23}, {"distance_Å": 0.9, "screening": 0.0137, "electrons": "30 σ, 30 π, 10 δ", "spin": 4, "S²": 6.02, "highest_filled_level_eV": -3.14, "dipole_D": -2.83, "next_configuration_eV": 0.99, "starts_tried": 22}, {"distance_Å": 1.0, "screening": 0.0101, "electrons": "30 σ, 30 π, 10 δ", "spin": 4, "S²": 6.02, "highest_filled_level_eV": -3.14, "dipole_D": -3.55, "next_configuration_eV": 0.88, "starts_tried": 22}, {"distance_Å": 1.1, "screening": 0.00747, "electrons": "30 σ, 30 π, 10 δ", "spin": 4, "S²": 6.02, "highest_filled_level_eV": -3.1, "dipole_D": -4.27, "next_configuration_eV": 0.72, "starts_tried": 18}, {"distance_Å": 1.2, "screening": 0.00555, "electrons": "30 σ, 30 π, 10 δ", "spin": 4, "S²": 6.02, "highest_filled_level_eV": -2.93, "dipole_D": -4.76, "next_configuration_eV": 0.36, "starts_tried": 25}, {"distance_Å": 1.3, "screening": 0.00411, "electrons": "31 σ, 30 π, 9 δ", "spin": 4, "S²": 6.01, "highest_filled_level_eV": -3.83, "dipole_D": -1.82, "spin_in_other_methods": {"LDA": 2, "ωB97M-V": 2}, "next_configuration_eV": 0.14, "starts_tried": 20}, {"distance_Å": 1.4, "screening": 0.00302, "electrons": "31 σ, 30 π, 9 δ", "spin": 4, "S²": 6.01, "highest_filled_level_eV": -3.81, "dipole_D": -2.06, "spin_in_other_methods": {"LDA": 2, "ωB97M-V": 2, "MP2": 0}, "next_configuration_eV": 0.17, "starts_tried": 25}, {"distance_Å": 1.5, "screening": 0.00221, "electrons": "31 σ, 30 π, 9 δ", "spin": 4, "S²": 6.01, "highest_filled_level_eV": -3.78, "dipole_D": -2.1, "spin_in_other_methods": {"LDA": 0, "ωB97M-V": 0, "MP2": 0, "CCSD(T)": 0}, "next_configuration_eV": 0.1, "starts_tried": 24}, {"distance_Å": 1.6, "screening": 0.00161, "electrons": "31 σ, 31 π, 8 δ", "spin": 2, "S²": 2.03, "highest_filled_level_eV": -3.73, "dipole_D": -3.52, "spin_in_other_methods": {"LDA": 0, "ωB97M-V": 0, "Hartree–Fock": 4, "MP2": 0, "CCSD(T)": 0}, "next_configuration_eV": 0.03, "starts_tried": 20}, {"distance_Å": 1.8, "screening": 0.000801, "electrons": "31 σ, 31 π, 8 δ", "spin": 2, "S²": 2.04, "highest_filled_level_eV": -3.73, "dipole_D": -2.26, "spin_in_other_methods": {"Hartree–Fock": 4, "MP2": 0}, "next_configuration_eV": 0.23, "starts_tried": 21}, {"distance_Å": 2.0, "screening": 0.000341, "electrons": "31 σ, 31 π, 8 δ", "spin": 2, "S²": 2.08, "highest_filled_level_eV": -3.5, "dipole_D": -2.1, "spin_in_other_methods": {"Hartree–Fock": 4}, "next_configuration_eV": 0.18, "starts_tried": 21}, {"distance_Å": 2.2, "screening": 7.33e-05, "electrons": "32 σ, 30 π, 8 δ", "spin": 4, "S²": 6.0, "highest_filled_level_eV": -3.38, "dipole_D": -2.99, "spin_in_other_methods": {"LDA": 2, "ωB97M-V": 2, "CCSD(T)": 2}, "next_configuration_eV": 0.01, "starts_tried": 21}, {"distance_Å": 2.4, "screening": -0.000111, "electrons": "32 σ, 30 π, 8 δ", "spin": 2, "S²": 2.47, "highest_filled_level_eV": -3.86, "dipole_D": -1.18, "spin_in_other_methods": {"Hartree–Fock": 4}, "next_configuration_eV": 0.12, "starts_tried": 22}, {"distance_Å": 2.6, "screening": -0.000215, "electrons": "32 σ, 30 π, 8 δ", "spin": 2, "S²": 2.4, "highest_filled_level_eV": -3.9, "dipole_D": -1.16, "next_configuration_eV": 0.27, "starts_tried": 22}]}, "convergence_with_the_basis": [{"distance_Å": 0.4, "r²SCAN_eV": {"double_zeta": 3311.9, "triple_zeta": 3273.2, "quadruple_zeta": 3267.9}, "triple_over_quadruple_in_%": 0.2}, {"distance_Å": 0.8, "r²SCAN_eV": {"double_zeta": 362.8, "triple_zeta": 353.3, "quadruple_zeta": 352.3}, "triple_over_quadruple_in_%": 0.3}, {"distance_Å": 1.4, "r²SCAN_eV": {"double_zeta": 32.81, "triple_zeta": 31.94, "quadruple_zeta": 31.81}, "triple_over_quadruple_in_%": 0.4}, {"distance_Å": 2.0, "r²SCAN_eV": {"double_zeta": 2.565, "triple_zeta": 2.526, "quadruple_zeta": 2.512}, "triple_over_quadruple_in_%": 0.5}], "against_VASP": {"about": "How close VASP's PAW files can come. These are other runs than those above: r²SCAN without spin and with Fermi smearing of 0.3 eV, for the pair and its atoms, so that both codes treat spin and occupations alike. The values are free energies. VASP had its PBE-made files, a cubic box of 11 Å and the stated cutoff. Its error is against PySCF with all electrons, and includes those of its frozen cores, its overlapping spheres, its cutoff and its box, and that of PySCF's basis. The box's reached 3.5% in tests with Cs, at 3 eV. VASP's error is given as a percentage only where the all-electron repulsion is over 3 eV. A null is a run that didn't converge or finish, as VASP's may not where its spheres overlap far.", "values": [{"distance_Å": 0.9, "all_electrons_eV": 226.1, "VASP_eV": {"Sc and In at 400 eV": 17.47, "Sc_sv and In_d at 400 eV": 175.7, "Sc_sv_GW and In_sv_GW at 900 eV": 276.9}, "error_in_%": {"Sc and In at 400 eV": -92.3, "Sc_sv and In_d at 400 eV": -22.3, "Sc_sv_GW and In_sv_GW at 900 eV": 22.5}}, {"distance_Å": 1.0, "all_electrons_eV": 149.8, "VASP_eV": {"Sc and In at 400 eV": 13.55, "Sc_sv and In_d at 400 eV": 112.4, "Sc_sv_GW and In_sv_GW at 900 eV": 173.7}, "error_in_%": {"Sc and In at 400 eV": -91.0, "Sc_sv and In_d at 400 eV": -24.9, "Sc_sv_GW and In_sv_GW at 900 eV": 16.0}}, {"distance_Å": 1.1, "all_electrons_eV": 101.3, "VASP_eV": {"Sc and In at 400 eV": 11.43, "Sc_sv and In_d at 400 eV": 74.45, "Sc_sv_GW and In_sv_GW at 900 eV": 110.1}, "error_in_%": {"Sc and In at 400 eV": -88.7, "Sc_sv and In_d at 400 eV": -26.5, "Sc_sv_GW and In_sv_GW at 900 eV": 8.7}}, {"distance_Å": 1.2, "all_electrons_eV": 69.09, "VASP_eV": {"Sc and In at 400 eV": 10.23, "Sc_sv and In_d at 400 eV": 51.49, "Sc_sv_GW and In_sv_GW at 900 eV": 71.68}, "error_in_%": {"Sc and In at 400 eV": -85.2, "Sc_sv and In_d at 400 eV": -25.5, "Sc_sv_GW and In_sv_GW at 900 eV": 3.8}}, {"distance_Å": 1.3, "all_electrons_eV": 47.17, "VASP_eV": {"Sc and In at 400 eV": 9.379, "Sc_sv and In_d at 400 eV": 37.09, "Sc_sv_GW and In_sv_GW at 900 eV": 47.78}, "error_in_%": {"Sc and In at 400 eV": -80.1, "Sc_sv and In_d at 400 eV": -21.4, "Sc_sv_GW and In_sv_GW at 900 eV": 1.3}}, {"distance_Å": 1.4, "all_electrons_eV": 32.14, "VASP_eV": {"Sc and In at 400 eV": 8.549, "Sc_sv and In_d at 400 eV": 27.2, "Sc_sv_GW and In_sv_GW at 900 eV": 32.22}, "error_in_%": {"Sc and In at 400 eV": -73.4, "Sc_sv and In_d at 400 eV": -15.4, "Sc_sv_GW and In_sv_GW at 900 eV": 0.3}}, {"distance_Å": 1.5, "all_electrons_eV": 21.84, "VASP_eV": {"Sc and In at 400 eV": 7.597, "Sc_sv and In_d at 400 eV": 19.73, "Sc_sv_GW and In_sv_GW at 900 eV": 21.81}, "error_in_%": {"Sc and In at 400 eV": -65.2, "Sc_sv and In_d at 400 eV": -9.6, "Sc_sv_GW and In_sv_GW at 900 eV": -0.2}}, {"distance_Å": 1.6, "all_electrons_eV": 14.79, "VASP_eV": {"Sc and In at 400 eV": 6.499, "Sc_sv and In_d at 400 eV": 14.06, "Sc_sv_GW and In_sv_GW at 900 eV": 14.74}, "error_in_%": {"Sc and In at 400 eV": -56.1, "Sc_sv and In_d at 400 eV": -4.9, "Sc_sv_GW and In_sv_GW at 900 eV": -0.3}}, {"distance_Å": 1.8, "all_electrons_eV": 6.594, "VASP_eV": {"Sc and In at 400 eV": 4.049, "Sc_sv and In_d at 400 eV": 6.716, "Sc_sv_GW and In_sv_GW at 900 eV": 6.577}, "error_in_%": {"Sc and In at 400 eV": -38.6, "Sc_sv and In_d at 400 eV": 1.9, "Sc_sv_GW and In_sv_GW at 900 eV": -0.3}}, {"distance_Å": 2.0, "all_electrons_eV": 2.611, "VASP_eV": {"Sc and In at 400 eV": 1.834, "Sc_sv and In_d at 400 eV": 2.742, "Sc_sv_GW and In_sv_GW at 900 eV": 2.61}}, {"distance_Å": 2.2, "all_electrons_eV": 0.616, "VASP_eV": {"Sc and In at 400 eV": 0.347, "Sc_sv and In_d at 400 eV": 0.685, "Sc_sv_GW and In_sv_GW at 900 eV": 0.628}}]}, "notes_on_the_results": {"doubts": ["At 2 Å a coupled-cluster amplitude is over 0.25, so one determinant describes the pair poorly, and MP2 and CCSD(T) are less sure there.", "At 0.25 Å the outermost electron's level is bound by under 1 eV, if at all, so the basis may hold it too tightly."]}, "run_times": ["a free atom's levels in PySCF, in r²SCAN and then Hartree–Fock, to choose its frozen core, 2 runs (1 atoms): 3 to 15 s each on 16 vCPUs (AMD EPYC).", "all-electron runs of a free atom in PySCF: a search of its configurations in r²SCAN, and then LDA, PBE0, ωB97M-V, Hartree–Fock, MP2 and CCSD(T), 2 runs (1 atoms): 30 to 42 s each on 16 vCPUs (AMD EPYC, Intel Xeon).", "all-electron runs of the pair at each distance in PySCF: a search of its configurations in r²SCAN, and then LDA, PBE0, ωB97M-V, Hartree–Fock, MP2 and CCSD(T) (2 atoms): 5,205 s on 32 vCPUs (AMD EPYC).", "a search of the pair's configurations, in all-electron Hartree–Fock in PySCF (2 atoms): 3,551 s on 16 vCPUs (Intel Xeon).", "all-electron runs of a free atom in PySCF, from each high-spin filling of its s and d orbitals: r²SCAN, LDA, PBE0, ωB97M-V, Hartree–Fock, MP2 and CCSD(T) (1 atoms): 57 s on 16 vCPUs (AMD EPYC).", "all-electron r²SCAN single points without spin in PySCF, of the pair and its atoms (2 atoms): 233 s on 16 vCPUs (Intel Xeon)."]}